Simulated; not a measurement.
{"material": "PdSi on c-BN(001)", "family": "contacts to nitride semiconductors", "design": {"semiconductor": "c-BN", "face": "(001)", "contact": "PdSi"}, "name": "PdSi on c-BN(001)", "semiconductor": "c-BN", "semiconductor_face": "(001)", "contact": "PdSi", "contact_structure": "MnP type", "contact_space_group": "Pnma", "spin": "none, so any magnetic order is left out", "terminating_element": null, "segregated_element": null, "method": "Periodic cells of alternating semiconductor and contact, each with two interfaces and its own orientation of the contact, which takes the strain. The learned potential PET-MAD chose each cell's endings and arrangement. Our DFT code then relaxed all but the semiconductor's middle in r²SCAN (PAW, 480 eV). A barrier joins r²SCAN's Fermi level to the bulk's HSE06 band edges through the electrostatic potential in that middle, with spin–orbit coupling in the valence edge. It and the interface energy are means of the cell's two interfaces. The interface energy is against the bulk semiconductor and the strained contact, whose strain energy is the learned potential's, at the chemical potentials given, which are in the middle of any range that is left free, and against the pure element for any added atoms. That with no reservoir has each cell at the potentials that favour it least, of those that the two crystals allow. A relaxation has settled once its forces are under 0.12 eV/Å and the next step promises under 0.03 eV, or once they are under 0.35 eV/Å and two steps have gained under 0.03 eV.", "check_against_measurements": {"summary": "This method failed its comparison with measurements on such contacts. Against published electron barriers of 13 contacts on GaN and AlN, it was 1.16 eV off (root mean square), though studies of n-type and p-type layers differ by more than that among themselves. Within one study, the difference between two contacts was 1.00 eV off, which is worse than the 0.42 eV of predicting none. AlGaN₂, BN, most compounds and interface energies are unchecked. That comparison came before the search was made to favour stoichiometric faces, and a rerun of most of its cases was still worse than predicting none. The calculated gaps of GaN and AlN are 3.15 and 5.61 eV, against a measured 3.43 (Liu et al., MRS Proceedings) and 6.02 (Physical Review B 82, 075208, 2010). So these values are this method's, and aren't known to be a real contact's.", "properties": {}}, "notes": ["with one cell, the barrier is that of the arrangement found, and another search could give a different one", "every interface is clean and at 0 K; the search lets the outer 3 to 4 Å of each crystal mix, which for a reactive metal can take up most or all of the contact, as that may be only 11 Å thick", "the search is short and can miss the lowest arrangement, and the barriers have no image lowering or band bending", "the k-mesh is shifted to leave out the zone's centre, so states at a band's very edge aren't sampled; a negative barrier means that the Fermi level lies in the band, and its size is rough", "VASP supplied the band edges' small steps from the k-mesh to the true extrema, and the spin–orbit shift", "in choosing the cells, any more or less N than a stoichiometric face has was priced at whichever end of the semiconductor's range of chemical potentials favours it least"], "electron_barrier_eV": 2.42, "hole_barrier_eV": 3.36, "hse06_band_gap_eV": 5.78, "interface_energy_J_per_m2": 4.18, "interface_energy_with_no_reservoir_J_per_m2": 4.5, "values_are": "means over the cells", "cells_without_a_result": 0, "barrier_standard_error_eV": 0.39, "barrier_standard_error_is": "from the difference between a cell's two interfaces", "chemical_potentials_against_the_elements_eV": {"B": -1.32, "N": -1.32, "Pd": -0.51, "Si": -0.51}, "cells": [{"contact_face": "(010)", "contact_strains_percent": [2.4, -6.8], "area_angstrom2": 32.6, "formula": "B45N46Pd16Si16", "electron_barrier_eV": 2.42, "hole_barrier_eV": 3.36, "interface_energy_J_per_m2": 4.18, "rough_electron_barriers_at_the_semiconductors_upper_and_lower_faces_from_the_field_in_its_middle_eV": [2.82, 2.03], "k_mesh": [6, 6, 1], "largest_force_eV_per_angstrom": 0.305, "relaxation_settled": true, "thickest_mixed_layer_angstrom": 0.0, "contact_atoms": 32, "contact_atoms_over_3.6_angstrom_from_the_semiconductors": 17, "structure_from_the_learned_potential": {"lattice_angstrom": [[2.555, 5.11, 0.0], [-5.11, 2.555, 0.0], [0.589, 0.264, 31.473]], "species": ["Si", "Pd", "Pd", "Si", "Pd", "Si", "Si", "Pd", "N", "N", "N", "B", "B", "B", "B", "B", "N", "N", "N", "N", "N", "B", "B", "B", "B", "B", "N", "N", "N", "N", "N", "B", "B", "B", "B", "B", "N", "N", "N", "N", "N", "B", "B", "B", "B", "B", "N", "N", "N", "N", "N", "B", "B", "B", "B", "B", "N", "N", "N", "N", "N", "B", "B", "B", "B", "B", "N", "N", "N", "N", "N", "B", "B", "B", "B", "B", "N", "N", "N", "N", "N", "B", "B", "B", "B", "B", "N", "N", "N", "N", "N", "B", "B", "B", "B", "B", "N", "N", "N", "Pd", "Si", "Si", "Pd", "Si", "Pd", "Pd", "Si", "Pd", "Si", "Si", "Pd", "Si", "Pd", "Si", "Pd", "Pd", "Si", "Si", "Pd", "Si", "Pd", "Si", "Pd"], "cartesian_positions_angstrom": [[0.601, 5.591, -11.441], [0.262, 1.386, -11.435], [-2.956, 6.214, -11.25], [-2.397, 3.652, -11.195], [-1.012, 4.939, -9.802], [-3.834, 2.259, -9.805], [0.996, 3.817, -9.223], [-1.267, 2.294, -8.962], [1.266, 5.214, -8.105], [-3.889, 2.446, -8.107], [-3.764, 5.115, -8.094], [-2.659, 2.537, -7.275], [-5.102, 2.562, -7.26], [0.086, 2.536, -7.23], [0.257, 5.144, -7.066], [-2.819, 5.106, -7.052], [-0.026, 3.855, -6.346], [-2.545, 3.82, -6.354], [-0.009, 6.394, -6.317], [0.005, 1.275, -6.311], [-2.546, 6.377, -6.302], [-1.284, 3.84, -5.415], [-1.256, 1.297, -5.393], [-1.283, 6.382, -5.394], [-3.851, 3.821, -5.383], [1.286, 3.842, -5.363], [-1.281, 5.109, -4.515], [-1.284, 2.565, -4.518], [-3.83, 2.548, -4.51], [1.274, 2.554, -4.509], [1.28, 5.124, -4.507], [-0.002, 5.11, -3.596], [-2.555, 2.558, -3.596], [-2.553, 5.108, -3.593], [0.001, -0.001, -3.593], [-0.005, 2.557, -3.597], [0.0, 6.387, -2.71], [-2.555, 3.832, -2.71], [-2.555, 6.387, -2.71], [0.0, 1.278, -2.71], [0.0, 3.832, -2.71], [1.278, 3.832, -1.807], [-1.278, 1.278, -1.807], [-1.278, 3.832, -1.807], [-1.278, 6.387, -1.807], [-3.832, 3.832, -1.807], [1.278, 5.11, -0.903], [-1.278, 2.555, -0.903], [-1.278, 5.11, -0.903], [-3.832, 2.555, -0.903], [-3.832, 5.11, -0.903], [-2.555, 5.11, 0.0], [0.0, 0.0, 0.0], [0.0, 2.555, 0.0], [0.0, 5.11, 0.0], [-2.555, 2.555, 0.0], [-2.555, 6.387, 0.903], [0.0, 1.278, 0.903], [0.0, 3.832, 0.903], [0.0, 6.387, 0.903], [-2.555, 3.832, 0.903], [-1.278, 3.832, 1.807], [-1.278, 6.387, 1.807], [-3.832, 3.832, 1.807], [1.278, 3.832, 1.807], [-1.278, 1.278, 1.807], [-1.278, 5.11, 2.71], [-3.832, 2.555, 2.71], [-3.832, 5.11, 2.71], [1.278, 5.11, 2.71], [-1.278, 2.555, 2.71], [0.001, 2.552, 3.603], [-0.001, 5.116, 3.599], [-2.553, 2.552, 3.613], [-2.558, 5.102, 3.605], [0.004, -0.0, 3.603], [-2.548, 6.381, 4.499], [-0.006, 3.84, 4.496], [-2.549, 1.276, 4.52], [0.001, 1.276, 4.515], [-2.564, 3.824, 4.527], [1.274, 3.834, 5.362], [-1.287, 3.85, 5.394], [-1.264, 6.378, 5.396], [-1.259, 1.276, 5.417], [-3.852, 3.815, 5.424], [-1.265, 5.125, 6.293], [1.243, 2.563, 6.315], [1.31, 5.087, 6.325], [-1.277, 2.552, 6.333], [-3.844, 2.54, 6.362], [-0.022, 2.841, 7.074], [-2.55, 7.26, 7.118], [-2.568, 5.201, 7.218], [0.023, 5.136, 7.226], [-2.567, 2.569, 7.304], [-0.028, 3.843, 8.089], [-2.478, 1.269, 8.103], [-2.626, 3.916, 8.115], [-2.254, 6.692, 9.2], [-1.321, 4.072, 9.261], [-1.398, 0.896, 9.442], [0.812, 1.798, 9.5], [1.218, 3.651, 11.083], [-0.496, 5.458, 11.137], [-1.172, 2.641, 11.136], [-3.658, 2.719, 11.155], [-2.412, 6.45, 12.984], [1.11, 5.787, 12.96], [-1.89, 4.087, 12.968], [0.768, 1.667, 12.94], [1.06, 3.582, 14.744], [-0.495, 5.482, 14.755], [-3.602, 2.745, 14.726], [-1.153, 2.61, 14.749], [-2.424, 6.447, 16.532], [1.127, 5.785, 16.535], [-1.864, 4.093, 16.545], [0.784, 1.657, 16.524], [1.128, 3.574, 18.384], [-0.484, 5.471, 18.303], [-3.584, 2.708, 18.279], [-1.13, 2.63, 18.341]]}, "structure_relaxed_in_r2scan": {"lattice_angstrom": [[2.555, 5.11, 0.0], [-5.11, 2.555, 0.0], [0.646, 0.366, 31.483]], "species": ["Si", "Pd", "Pd", "Si", "Pd", "Si", "Si", "Pd", "N", "N", "N", "B", "B", "B", "B", "B", "N", "N", "N", "N", "N", "B", "B", "B", "B", "B", "N", "N", "N", "N", "N", "B", "B", "B", "B", "B", "N", "N", "N", "N", "N", "B", "B", "B", "B", "B", "N", "N", "N", "N", "N", "B", "B", "B", "B", "B", "N", "N", "N", "N", "N", "B", "B", "B", "B", "B", "N", "N", "N", "N", "N", "B", "B", "B", "B", "B", "N", "N", "N", "N", "N", "B", "B", "B", "B", "B", "N", "N", "N", "N", "N", "B", "B", "B", "B", "B", "N", "N", "N", "Pd", "Si", "Si", "Pd", "Si", "Pd", "Pd", "Si", "Pd", "Si", "Si", "Pd", "Si", "Pd", "Si", "Pd", "Pd", "Si", "Si", "Pd", "Si", "Pd", "Si", "Pd"], "cartesian_positions_angstrom": [[0.518, 5.543, -11.395], [0.221, 1.304, -11.492], [-3.03, 6.151, -11.242], [-2.502, 3.588, -11.216], [-1.09, 4.788, -9.78], [-3.81, 2.108, -9.812], [0.976, 3.835, -9.222], [-1.256, 2.205, -8.94], [1.276, 5.217, -8.088], [-3.887, 2.446, -8.118], [-3.766, 5.129, -8.088], [-2.642, 2.535, -7.317], [-5.093, 2.556, -7.273], [0.066, 2.514, -7.266], [0.24, 5.13, -7.087], [-2.788, 5.105, -7.086], [-0.011, 3.838, -6.339], [-2.551, 3.816, -6.354], [-0.006, 6.384, -6.328], [0.015, 1.274, -6.31], [-2.551, 6.365, -6.299], [-1.282, 3.841, -5.438], [-1.256, 1.284, -5.409], [-1.279, 6.375, -5.408], [-3.844, 3.819, -5.404], [1.283, 3.83, -5.384], [-1.275, 5.103, -4.512], [-1.278, 2.563, -4.529], [-3.824, 2.548, -4.516], [1.273, 2.552, -4.512], [1.279, 5.105, -4.508], [-0.0, 5.111, -3.606], [-2.552, 2.555, -3.614], [-2.555, 5.108, -3.611], [0.006, -0.0, -3.61], [-0.003, 2.556, -3.613], [0.0, 6.387, -2.71], [-2.555, 3.832, -2.71], [-2.555, 6.387, -2.71], [0.0, 1.278, -2.71], [0.0, 3.832, -2.71], [1.278, 3.832, -1.807], [-1.278, 1.278, -1.807], [-1.278, 3.832, -1.807], [-1.278, 6.387, -1.807], [-3.832, 3.832, -1.807], [1.278, 5.11, -0.903], [-1.278, 2.555, -0.903], [-1.278, 5.11, -0.903], [-3.832, 2.555, -0.903], [-3.832, 5.11, -0.903], [-2.555, 5.11, 0.0], [0.0, 0.0, 0.0], [0.0, 2.555, 0.0], [0.0, 5.11, 0.0], [-2.555, 2.555, 0.0], [-2.555, 6.387, 0.903], [0.0, 1.278, 0.903], [0.0, 3.832, 0.903], [0.0, 6.387, 0.903], [-2.555, 3.832, 0.903], [-1.278, 3.832, 1.807], [-1.278, 6.387, 1.807], [-3.832, 3.832, 1.807], [1.278, 3.832, 1.807], [-1.278, 1.278, 1.807], [-1.278, 5.11, 2.71], [-3.832, 2.555, 2.71], [-3.832, 5.11, 2.71], [1.278, 5.11, 2.71], [-1.278, 2.555, 2.71], [-0.001, 2.554, 3.612], [0.001, 5.116, 3.613], [-2.553, 2.557, 3.621], [-2.558, 5.113, 3.618], [0.001, -0.001, 3.612], [-2.548, 6.39, 4.509], [-0.009, 3.837, 4.5], [-2.546, 1.283, 4.52], [0.008, 1.275, 4.52], [-2.562, 3.83, 4.526], [1.27, 3.839, 5.376], [-1.289, 3.86, 5.414], [-1.258, 6.382, 5.417], [-1.254, 1.276, 5.433], [-3.849, 3.821, 5.448], [-1.276, 5.128, 6.297], [1.243, 2.569, 6.314], [1.311, 5.088, 6.318], [-1.276, 2.56, 6.331], [-3.844, 2.539, 6.369], [-0.023, 2.844, 7.088], [-2.556, 7.271, 7.15], [-2.57, 5.199, 7.211], [0.026, 5.149, 7.24], [-2.576, 2.574, 7.327], [-0.025, 3.853, 8.086], [-2.465, 1.278, 8.103], [-2.633, 3.929, 8.126], [-2.372, 6.714, 9.256], [-1.32, 4.07, 9.274], [-1.437, 0.928, 9.464], [0.83, 1.761, 9.544], [1.156, 3.622, 11.16], [-0.521, 5.432, 11.163], [-1.226, 2.635, 11.139], [-3.72, 2.648, 11.169], [-2.419, 6.465, 13.047], [1.104, 5.803, 12.953], [-1.871, 4.089, 13.011], [0.779, 1.673, 12.896], [1.04, 3.504, 14.782], [-0.48, 5.432, 14.762], [-3.631, 2.737, 14.748], [-1.186, 2.569, 14.774], [-2.421, 6.439, 16.536], [1.107, 5.777, 16.569], [-1.865, 4.085, 16.548], [0.775, 1.666, 16.583], [1.116, 3.568, 18.377], [-0.495, 5.433, 18.38], [-3.641, 2.652, 18.267], [-1.194, 2.614, 18.375]]}}], "notes_on_the_results": {"notes": ["the search could add or remove atoms at the chemical potentials given, as if from a reservoir, and the interface energy includes what that gained; had the two crystals been their only source, with pure elements left over, the same cells would give 4.50 J/m², or less if those elements reacted in turn"]}, "run_times": ["structure search with the learned potential PET-MAD (123 atoms): 867 s on 16 vCPUs (Intel Xeon).", "r²SCAN relaxation in our DFT code (123 atoms): 180 s on 16 vCPUs (Intel Xeon).", "r²SCAN single point in our DFT code (123 atoms): 360 s on 16 vCPUs (Intel Xeon)."]}